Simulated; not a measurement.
{"formula": "SmRu4Sn6", "space_group": "I-42m", "property": "relaxed structure and formation energy", "method": {"name": "r²SCAN", "program": "our DFT code", "known_error": "On compounds of trivalent lanthanides with 4f in the core in our tests, it missed measured volumes by 1.5% and five formation enthalpies by 0.1 eV per atom on average. Its competing phases and elements may have used one too. Put on one zero, their energies agreed within 0.13 meV per atom in nine of ten, but about one magnetic run in fifty ended in another state."}, "notes": ["A learned potential took the relaxation's first steps, and DFT finished it. No distortion of lower symmetry was looked for, except any that an order of spins or orbitals brings, so the crystal may be unstable against one.", "The values with spin–orbit coupling rest on a further run, with no atom moved. All the others leave it out. The coupling's change in the states at the Fermi level is from a coarse mesh of k-points, which in our tests left it up to 0.06 per eV per atom off.", "The hull is built from a list of measured and predicted phases of these elements, in the same method. Most of those were relaxed by a learned potential and then loosely by DFT, which in a few left the potential's cell as it was.", "The states at the Fermi level are averaged over about 0.1 eV.", "A label such as Sn1 counts that element's sites, in the structure's order.", "Our list of phases has no other structure of this formula, so none was compared.", "Sm is calculated as trivalent, with its 4f electrons held in the core, so their moment and levels are left out. Its PAW file is pslibrary's, regenerated with an added f projector that was set by agreement with VASP.", "Holding 4f in the core leaves false steps in formation energy from one lanthanide to the next. The energy above the hull mostly cancels these steps. r²SCAN puts grey tin, the reference for Sn, about 0.1 eV per atom too far below white tin, the metal (against the real difference in Mehl et al., arXiv:2010.07168). So a metal's formation energy can be about 0.1 eV too high for each Sn atom, as our fit to measured intermetallics also finds, with a wide scatter. That changes its energy above the hull only where elemental Sn is a competing phase. A frozen 4f shell overstates the lanthanides' contraction. In our r²SCAN tests against measured cells, insulators' volumes were typically 2% too large with Pr or Nd and 1 to 2% too small with Dy to Tm, against 0.5% too large with Y, La or Lu.", "Its values with spin–orbit coupling are our DFT code's without it, plus the changes that VASP finds in r²SCAN, since our DFT code can't add it with our PAW files that hold 4f electrons in the core."], "structure": {"cell": {"a": 6.886, "c": 9.797}, "sites": [["Sm", "2a", 0, 0, 0], ["Ru", "8i", 0.1728, 0.1728, 0.4219], ["Sn", "4c", 0, 0.5, 0], ["Sn", "8i", 0.1759, 0.1759, 0.7053]], "relaxed_in": "r²SCAN", "before_relaxation": {"source": "a calculated one from the Materials Project", "space_group": "I-42m", "cell": {"a": 6.893, "c": 9.81}, "sites": [["Sm", "2a", 0, 0, 0], ["Ru", "8i", 0.1726, 0.1726, 0.4218], ["Sn", "4c", 0, 0.5, 0], ["Sn", "8i", 0.1758, 0.1758, 0.7054]]}}, "values": {"formation_energy_eV_per_atom": -0.344, "energy_above_hull_meV_per_atom": 0, "band_gap_eV": 0.0, "states_at_fermi_level_per_eV_per_atom": 0.59, "unenhanced_sommerfeld_coefficient_mJ_per_K2_per_mol_of_atoms": 1.38, "density_g_per_cm3": 9.06, "volume_Å3_per_atom": 21.12, "magnetic_order_without_4f_moments": "none", "formation_energy_with_spin_orbit_eV_per_atom": -0.342, "band_gap_with_spin_orbit_eV": 0.0, "states_at_fermi_level_with_spin_orbit_per_eV_per_atom": 0.6, "dimensions_of_bonding": 3, "is_polar": false, "nearest_neighbours_Å": {"Ru–Sn": 2.58, "Sm–Ru": 3.28}, "neighbours": {"Sm": "4 Ru at 3.28 Å and 12 Sn (4 at 3.36, 4 at 3.44 and 4 at 3.74 Å)", "Ru": "6 Sn at 2.58 to 2.78 Å, 2 Ru at 2.83 Å and 1 Sm at 3.28 Å", "Sn1": "4 Ru at 2.66 Å, 4 Sn at 3.24 Å and 2 Sm at 3.44 Å", "Sn2": "4 Ru (1 at 2.58, 2 at 2.71 and 1 at 2.78 Å), 3 Sn (2 at 3.24 and 1 at 3.43 Å) and 2 Sm at 3.36 and 3.74 Å [4 more Sn at 3.70 Å]"}, "lowest_mixture_of_other_formulas": [{"formula": "Ru2Sn3", "space_group": "P-4c2", "share_of_atoms": 0.53, "formation_energy_eV_per_atom": -0.151, "structure_is_from": "the Materials Project"}, {"formula": "Sm2Ru3Sn5", "space_group": "I-43m", "share_of_atoms": 0.455, "formation_energy_eV_per_atom": -0.488, "structure_is_from": "OQMD"}, {"formula": "Ru", "share_of_atoms": 0.015}], "energy_above_that_mixture_meV_per_atom": -42}, "notes_on_the_results": {"notes": ["The formation energy is relative to rhombohedral Sm, hcp Ru and grey Sn.", "The relaxed crystal is itself among the listed phases, one from the Materials Project, and the Materials Project or the COD lists a sample in its space group.", "No lower state came from starting with parallel or opposed spins."]}, "run_times": {"relaxation_and_ground_state": ["The learned potential PET-OMat, first guess at the structure, which DFT may not use (11 atoms): 11 s on 4 vCPUs (AMD EPYC).", "Our DFT code, r²SCAN single point, 8 runs (11 atoms): from 10 s (5×5×5 k-mesh, light settings) to 28 s (5×5×5 k-mesh, spin-polarised, light settings) on 4 vCPUs (AMD EPYC), summing to 2.7 min.", "Our DFT code, r²SCAN single point, 4 runs (spin-polarised, light settings): from 12 s (11 atoms, 5×5×5 k-mesh) to 20 s (22 atoms, 72 k-points) on 16 vCPUs (AMD EPYC), summing to 68 s.", "Our DFT code, r²SCAN relaxation (11 atoms, 192 k-points, 5 steps): 14 s on 16 vCPUs (AMD EPYC).", "Our DFT code, r²SCAN single point with band energies (11 atoms, 200 k-points, bands at 106 k-points): 17 s on 16 vCPUs (AMD EPYC)."]}}